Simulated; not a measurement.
{"formula": "C22H15NOS", "space_group": "P-1", "property": "orbital make-up of the electronic states", "method": {"name": "r²SCAN+rVV10, with Löwdin's projections of the states", "program": "our DFT code", "known_error": "In our tests on 61 crystals, our DFT code and VASP agreed within 0.05 eV on a centre and 1 point on a share nine times in ten, but another choice of orbitals often changes a share by 10 to 60% of itself, and typically moves a centre by 0.1 eV, or by 0.3 for an early metal's d and 0.7 for a metal's p."}, "notes": ["Our DFT code projects the states on free atoms' orbitals, made orthogonal by Löwdin's method, and our own script averages over energy, so counts and shares are approximate.", "A shell's centre is the mean energy of the middle 80% of its filled states, over all its element's atoms, and its marks are the means around their 10% and 90% points. Its count includes its share of the bonds, so a formally empty shell has one too.", "What a shell has below the lowest energy that is counted, as in the 2s bands of N, O and F, is left out, so its count can be short.", "Energies are from the valence-band top, and states are counted down to −12 eV. A shell may have gaps between its marks, so its centre is a mean and needn't be a level. Weight in a distant band can pull a mark far out, and the centre too.", "The shares of the highest filled and the lowest empty state are means over any states that are degenerate with them. Those within 0.3 eV can differ, since a flatter band nearby can outweigh that state.", "The rest of the states lies in shells that aren't named, such as most elements' outer s, or in no orbital, as between the atoms.", "The remaining notes are on the crystal's structure and ground state.", "In a crystal of molecules, the gap in r²SCAN+rVV10 was typically 35 to 45% narrower than by G₀W₀ in our tests."], "values": {"filled_shells": {"C 2p": {"electrons_per_atom": 2.8, "centre_eV": -5.16, "lower_mark_eV": -9.8, "upper_mark_eV": -1.3}, "H 1s": {"electrons_per_atom": 0.7, "centre_eV": -6.05, "lower_mark_eV": -10.0, "upper_mark_eV": -3.4}, "O 2p": {"electrons_per_atom": 4.1, "centre_eV": -5.12, "lower_mark_eV": -8.5, "upper_mark_eV": -1.6}, "N 2p": {"electrons_per_atom": 3.6, "centre_eV": -3.56, "lower_mark_eV": -8.6, "upper_mark_eV": -0.7}, "S 3p": {"electrons_per_atom": 3.8, "centre_eV": -4.04, "lower_mark_eV": -8.1, "upper_mark_eV": -0.7}}, "shares_within_0.3_eV_of_the_valence_band_top_percent": {"C 2p": 69, "S 3p": 13, "N 2p": 12, "O 2p": 4, "the rest": 1}, "shares_within_0.3_eV_of_the_conduction_band_bottom_percent": {"C 2p": 81, "S 3p": 8, "N 2p": 5, "O 2p": 2, "H 1s": 1, "the rest": 4}, "shares_of_the_highest_filled_state_percent": {"C 2p": 54, "S 3p": 23, "N 2p": 22, "O 2p": 1, "the rest": 1}, "shares_of_the_lowest_empty_state_percent": {"C 2p": 82, "S 3p": 6, "N 2p": 5, "O 2p": 3, "H 1s": 1, "the rest": 3}}, "structure": {"cell": {"a": 9.442, "b": 9.218, "c": 10.624, "alpha": 102.78, "beta": 104.62, "gamma": 112.13}, "sites": [["C", "2i", 0.0098, 0.1248, 0.1979], ["C", "2i", 0.0027, 0.4197, 0.8174], ["C", "2i", 0.0319, 0.3703, 0.5927], ["C", "2i", 0.0399, 0.5792, 0.3175], ["C", "2i", 0.1215, 0.3682, 0.8618], ["C", "2i", 0.1506, 0.3188, 0.6363], ["C", "2i", 0.1963, 0.318, 0.7716], ["C", "2i", 0.2164, 0.8393, 0.0058], ["C", "2i", 0.2207, 0.823, 0.8726], ["C", "2i", 0.2962, 0.0184, 0.4437], ["C", "2i", 0.3002, 0.3169, 0.9887], ["C", "2i", 0.308, 0.0505, 0.5809], ["C", "2i", 0.3181, 0.2835, 0.8551], ["C", "2i", 0.3302, 0.8187, 0.1003], ["C", "2i", 0.337, 0.7835, 0.8365], ["C", "2i", 0.4048, 0.138, 0.4084], ["C", "2i", 0.4306, 0.2016, 0.6838], ["C", "2i", 0.4326, 0.2377, 0.8275], ["C", "2i", 0.449, 0.7595, 0.9317], ["C", "2i", 0.4504, 0.7793, 0.0686], ["C", "2i", 0.4578, 0.6805, 0.3514], ["C", "2i", 0.4726, 0.7115, 0.4895], ["H", "2i", 0.0064, 0.6306, 0.5127], ["H", "2i", 0.0531, 0.539, 0.1141], ["H", "2i", 0.0449, 0.9972, 0.8848], ["H", "2i", 0.0827, 0.1214, 0.2934], ["H", "2i", 0.0864, 0.2224, 0.1672], ["H", "2i", 0.1306, 0.5376, 0.3536], ["H", "2i", 0.1228, 0.8634, 0.0338], ["H", "2i", 0.2062, 0.2809, 0.5662], ["H", "2i", 0.2008, 0.9004, 0.3647], ["H", "2i", 0.221, 0.9597, 0.6087], ["H", "2i", 0.3269, 0.8307, 0.203], ["H", "2i", 0.3355, 0.7685, 0.7319], ["H", "2i", 0.3933, 0.1135, 0.3008], ["H", "2i", 0.3611, 0.5648, 0.2701], ["H", "2i", 0.3887, 0.618, 0.5175], ["O", "2i", 0.1154, 0.8401, 0.7719], ["N", "2i", 0.186, 0.3641, 0.9943], ["S", "2i", 0.4173, 0.2958, 0.1294]], "relaxed_in": "r²SCAN+rVV10", "starting_structure": "a measured one from the Crystallography Open Database"}, "ground_state": {"method": "r²SCAN+rVV10", "program": "our DFT code", "energy_above_hull_meV_per_atom": 206, "magnetic_order": "none"}, "notes_on_the_results": {"notes": ["The remaining notes are on the crystal's structure and ground state.", "Its volume ends 6% smaller than in the measured structure from which it began. The calculation leaves out thermal and zero-point expansion."]}, "run_times": {"this_property": ["Our DFT code, r²SCAN+rVV10 single point with density of states (80 atoms, 36 k-points, 294-point k-mesh for the density of states): 7.1 min on 16 vCPUs (Intel Xeon)."]}}